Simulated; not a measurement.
{"formula": "Na3Cd2NpS6", "space_group": "C2/m", "property": "altermagnetism and spin splitting", "method": {"name": "r²SCAN", "program": "dft", "known_error": "Its classing of a given order agreed with a second analysis for all 137 antiferromagnets in our tests, so it is as sure as the calculated order and structure."}, "notes": ["These values belong to the calculated collinear order, which may well not be the real one, and another order would have others.", "The values leave out spin–orbit coupling.", "The remaining notes are on the crystal's structure and ground state.", "A partly filled 5f shell has several states in r²SCAN, and a calculation can end in one that is up to 0.1 eV per atom above the lowest, with another gap and another ranking of the magnetic orders.", "The moments on neptunium are the spins alone, without the orbital moment, which opposes the spin and is usually as large or larger. The real moments on neptunium, and their order, may be quite different, or they may vanish.", "r²SCAN puts the filled 5f levels of neptunium too high and the empty ones too low, so the real gap may be much wider than r²SCAN's.", "With spin–orbit coupling a gap in r²SCAN is usually too narrow, so it needn't be nearer the real one than the gap without.", "r²SCAN can choose the wrong magnetic order, or give one to a crystal that really has none."], "structure": {"cell": {"a": 6.687, "b": 11.59, "c": 7.047, "beta": 108.43}, "sites": [["Na", "2a", 0, 0, 0], ["Na", "4g", 0, 0.3296, 0], ["Cd", "4h", 0, 0.1665, 0.5], ["Np", "2d", 0, 0.5, 0.5], ["S", "4i", 0.2545, 0, 0.7276], ["S", "8j", 0.2376, 0.3387, 0.729]], "relaxed_in": "r²SCAN", "starting_structure": "a calculated one from the Alexandria database"}, "values": {"is_altermagnet": false, "largest_spin_moment_within_a_sphere_μB": 2.4}, "ground_state": {"method": "r²SCAN", "program": "dft", "energy_above_hull_meV_per_atom": 47, "magnetic_order": "antiferromagnetic"}, "notes_on_the_results": {"notes": ["In the calculated order, spins are opposed in 2/3 of the Np–Np pairs at 6.69 Å and in none at 7.05 Å. The real crystal's pattern can be another.", "It isn't an altermagnet, since a translation takes one spin's atoms to the other's, which makes the two spins' bands the same at every k-point. None of the orders that were searched is one."]}}